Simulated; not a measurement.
{"formula": "Sc2CoP", "space_group": "P2_1/m", "property": "plasma frequency and Fermi velocity", "method": {"name": "r²SCAN", "program": "The DFT code and BoltzTraP2 26.3.1", "known_error": "In our tests on 28 metals, its plasma frequencies missed the measured ones by 13% in the median and were mostly too high, most of all in the magnets Fe and FeSn, at 1.7 and 2.6 times the measured."}, "notes": ["BoltzTraP2 interpolated the bands from 1157 irreducible k-points. The sums over the Fermi surface are at 300 K, without spin–orbit coupling. The plasma frequency is Drude's, unscreened. All electrons are taken to have one mean free path λ, which isn't calculated. Correlations that make electrons heavier are left out.", "The remaining notes are on the crystal's structure and ground state.", "r²SCAN puts the magnetic metals Cr, Fe and Co too low in energy beside many of their compounds, so one that has been made can seem unstable, most of all where that element is among its competing phases."], "values": {"plasma_frequency_eV": 2.18, "rms_fermi_velocity_1e5_m_per_s": 2.99, "resistivity_times_mean_free_path_1e-16_ohm_m2": 32.8, "lowest_plasma_frequency_eV": 1.24, "highest_plasma_frequency_eV": 2.92, "resistivity_times_mean_free_path_along_best_axis_1e-16_ohm_m2": 20.3, "resistivity_times_mean_free_path_along_worst_axis_1e-16_ohm_m2": 88.1}, "structure": {"cell": {"a": 5.241, "b": 3.772, "c": 7.112, "beta": 110.59}, "sites": [["Sc", "2e", 0.2164, 0.25, 0.4464], ["Sc", "2e", 0.2196, 0.25, 0.9094], ["Co", "2e", 0.6247, 0.25, 0.2773], ["P", "2e", 0.6568, 0.25, 0.7908]], "relaxed_in": "r²SCAN", "starting_structure": "a calculated one from the Alexandria database"}, "ground_state": {"method": "r²SCAN", "program": "dft", "energy_above_hull_meV_per_atom": 98, "magnetic_order": "none"}, "notes_on_the_results": {"notes": ["The plasma frequency is 2.92 eV along c, 2.05 along b and 1.24 normal to the bc plane, with a root mean square of 2.18. On their own k-mesh, these sums have 0.33 states per eV and atom at the Fermi level.", "The resistivity times λ is 20.3 × 10⁻¹⁶ Ω m² along c, 32.3 along b and 88.1 normal to the bc plane, with a harmonic mean of 32.8.", "The remaining notes are on the crystal's structure and ground state.", "Another structure of this formula, one from Alexandria in space group Amm2, lies 62 meV per atom below the crystal."]}, "run_times": {"this_property": ["r²SCAN single point with band energies, 5 runs (8 atoms, 324 k-points): from 9 s (bands at 162 k-points) to 15 s (bands at 1,157 k-points) on 16 vCPUs (AMD EPYC), summing to 52 s.", "BoltzTraP2, band interpolation and Boltzmann transport, 3 runs (8 atoms, 6 bands): from 3 s (162 irreducible k-points) to 8 s (1,157 irreducible k-points) on 4 vCPUs (AMD EPYC), summing to 15 s.", "Together these used 15 vCPU-minutes."]}}